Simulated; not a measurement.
{"subject": "Diffusion of one Fe adatom at a B step (with a triangular microfacet) of Pt(111)", "series": ["Adatoms at a B step (with a triangular microfacet) of Pt(111), in which the adatom changes", "Fe adatoms at a B step (with a triangular microfacet) of metals' close-packed faces, in which the substrate's metal changes"], "substrate": "The cell has Pt₉₆ and one adatom, in 11.08 × 13.00 Å at 90°, and is 25.1 Å high. It was cut from the fcc crystal (a = 3.918 Å in PBEsol), with close-packed rows along x, and its lowest 48 atoms are held. The slab is the vicinal (3 3 2) face, whose straight steps have no kinks and lie only five or six rows apart. The clean slab was relaxed in each semilocal method, also from one random shake, which found nothing lower by over 0.02 eV. No other reconstruction was tried, whatever the real face does.", "method": {"PBEsol": "Plane-wave PAW in the DFT code, with a cutoff of 420 eV (the middle of a smooth one), 3 × 3 k-points centred on Γ, Gaussian smearing of 0.15 eV extrapolated to zero, and a dipole correction. Spin is collinear, with a free moment. Each site and saddle is converged to 0.03 eV/Å on DFT's own forces, and each saddle's DFT curvature along its path is negative or nearly zero, unless a doubt says otherwise. Forces had an SCF tolerance of 1e-6 eV an atom, which is looser than the default. Each energy had the default, and the program's search for lower electronic states. In a magnetic slab that search keeps the order of the slab's moments.", "r²SCAN+rVV10": "Converged in the same way at its own lattice constant (+0.2%), with a cutoff of 570 eV. Its points began at PBEsol's, and it had no search of its own for other sites or paths.", "RPBE": "Converged in the same way at its own lattice constant (+1.9%), with a cutoff of 420 eV. Its points began at PBEsol's, and it had no search of its own for other sites or paths.", "search": "The learned potential PET-OMat-S v1.0.0, corrected to this case's 39 PBEsol points, proposed the structures. From 18 unlike places it found 9 sites and traced 4 paths between sites, and 3 exchanges with one surface atom, of which DFT followed the lowest if it came within about 0.6 eV of the hops. Every energy here is DFT's, but which sites a saddle joins, and the stability of each point in other directions, rest on that corrected potential.", "left_out": "The energies have no zero-point or thermal part, and no spin–orbit coupling. The cell is neutral, and the surface has no defects but those named."}, "known_errors": ["Against 5 measured barriers along steps, r²SCAN+rVV10's median error is 35% (0.27 eV), and against 10 measured Ehrlich–Schwoebel barriers it is 0.15 eV (120% of their mean size), with 0.68 eV the worst. PBEsol's are 39% and 136%, and RPBE's 30% and 98%. Always guessing the median measured value would err by 18% and 0.05 eV (44%), so both miss our marks. It was noticed afterwards that one measured descent probably counts from a trap at the step's brink. Counted so, r²SCAN+rVV10's median error falls to 0.10 eV (85%), which still misses. Real steps have kinks, at which descent can be easier. On flat faces, mostly of metals, r²SCAN+rVV10's barriers have a median error of 26% against 87 measurements, which misses our mark of 20%.", "Against 26 measured adsorption energies of metal atoms, nearly all on metals, r²SCAN+rVV10's median error is 26% (0.53 eV; always guessing the measured median gives 15%), and it binds too strongly in 21. That misses our mark of 10%.", "A harder search from other starts, begun on another potential, was made for 7 random cases of this sort (1 slower one had not ended, and may do worse). It changed none of 27 barriers by over 0.03 eV, and 1 more had a value in only one of the searches. Rearranged structures are only met by chance, and it met one over 0.1 eV below the usual search's lowest in none of those cases.", "In 4 random cases at steps, one more layer with a finer k-mesh and more vacuum changed barriers by a mean of 0.02 eV (4% of their mean size) and at most 0.05 eV, and adsorption energies by a mean of 0.01 eV (1% or less of their mean size) and at most 0.01 eV. It changed one case's Ehrlich–Schwoebel barriers by more, from +0.09 to -0.06 eV by a hop, and from -0.07 to -0.16 by exchange. Wider terraces weren't tried. "], "meanings": "An adsorption energy is from the clean slab and the free atom, and is negative where the atom binds. The terrace's hop runs along the step, between the first and second rows behind the edge's own. A barrier for descending counts from the lowest site at the brink, or from the terrace's if the brink has none. An Ehrlich–Schwoebel barrier is the descent's saddle less that of the terrace's hop. In an exchange the adatom takes the place of an atom of the edge, and pushes it out to the step's foot. Exchange on the terrace and along the foot isn't covered, though on some (100) faces it is the terrace's easier move.", "doubts": ["Some of these results are doubtful; see the notes after them."], "energies_eV": {"barrier for hopping on the terrace": {"PBEsol": 0.245, "r²SCAN+rVV10": 0.253, "RPBE": 0.223}, "barrier for hopping along the step's foot": {"PBEsol": 0.379, "r²SCAN+rVV10": 0.435, "RPBE": 0.312}, "barrier for descending by a hop": {"PBEsol": 0.558, "r²SCAN+rVV10": 0.671, "RPBE": 0.495}, "Ehrlich–Schwoebel barrier, by a hop": {"PBEsol": 0.366, "r²SCAN+rVV10": 0.507}, "barrier for descending by exchange": {"PBEsol": 0.443, "r²SCAN+rVV10": 0.396, "RPBE": 0.397}, "Ehrlich–Schwoebel barrier, by exchange": {"PBEsol": 0.251, "r²SCAN+rVV10": 0.233}, "energy at the step's foot, from the terrace": {"PBEsol": -0.784, "r²SCAN+rVV10": -0.797, "RPBE": -0.602}, "adsorption energy at the step's foot": {"PBEsol": -5.606, "r²SCAN+rVV10": -5.364, "RPBE": -4.365}}, "agreement_between_methods": ["The barrier for hopping along the step's foot spans 0.123 eV among these 3 methods, or 33% of their mean size.", "The adsorption energy at the step's foot spans 1.241 eV among these 3 methods, or 24% of their mean size.", "Of descent by a hop and descent by exchange, descent by exchange is lower in PBEsol, r²SCAN+rVV10 and RPBE.", "They agree on the sign of each energy that more than one of them gives."], "rates_per_second": {"about": "At 25, 100, 250 and 400 °C, for crossing one copy of that saddle from the site that its barrier counts from, by transition-state theory with no tunnelling or recrossing. Every method takes PBEsol's prefactors, which treat the adatom alone, on a held slab, as a quantum harmonic oscillator. The prefactors haven't been checked against measurements, and an error of 0.1 eV in a barrier changes a rate 49-fold at 25 °C and 5.6-fold at 400 °C.", "hopping on the terrace": {"prefactor": "3.4e12, 3.4e12, 3.4e12, 3.4e12 (from vibrations of 4.0, 4.8 and 7.6 THz at the site, and 5.8 and 7.6 THz across the saddle)", "PBEsol": "2.4e8, 1.7e9, 1.5e10, 4.9e10", "r²SCAN+rVV10": "1.8e8, 1.3e9, 1.2e10, 4.3e10", "RPBE": "5.7e8, 3.3e9, 2.4e10, 7.2e10", "fastest_over_slowest": "3.2, 2.5, 1.9, 1.7"}, "hopping along the step's foot": {"prefactor": "2.2e12, 2.2e12, 2.2e12, 2.2e12 (from vibrations of 3.1, 4.6 and 6.9 THz at the site, and 6.2 and 7.1 THz across the saddle)", "PBEsol": "8.6e5, 1.7e7, 5.0e8, 3.2e9", "r²SCAN+rVV10": "9.8e4, 2.9e6, 1.4e8, 1.2e9", "RPBE": "1.2e7, 1.4e8, 2.2e9, 1.0e10", "fastest_over_slowest": "1.2e2, 46, 15, 8.3"}, "descending by a hop": {"prefactor": "3.0e12, 3.0e12, 3.0e12, 3.0e12 (from vibrations of 3.9, 4.6 and 7.5 THz at the site, and 6.2 and 7.3 THz across the saddle)", "PBEsol": "1.1e3, 8.7e4, 1.3e7, 2.0e8", "r²SCAN+rVV10": "1.4e1, 2.6e3, 1.0e6, 2.8e7", "RPBE": "1.3e4, 6.1e5, 5.1e7, 5.9e8", "fastest_over_slowest": "9.4e2, 2.4e2, 50, 21"}, "descending by exchange": {"prefactor": "3.4e12, 3.4e12, 3.4e12, 3.4e12 (assumed to be that for hopping on the terrace, so these rates may be tenfold off or more)", "PBEsol": "1.1e5, 3.5e6, 1.8e8, 1.6e9", "r²SCAN+rVV10": "6.8e5, 1.5e7, 5.1e8, 3.6e9", "RPBE": "6.6e5, 1.5e7, 5.0e8, 3.6e9", "fastest_over_slowest": "6.2, 4.3, 2.8, 2.2"}}, "sites_and_saddles_in_PBEsol": {"terrace site": {"nearest_neighbours_A": "2 Pt at 2.36, 1 Pt at 2.40", "distance_beyond_the_edge's_row_A": -2.96, "height_over_the_edge's_row_A": 1.91, "most_displaced_atom_of_the_slab": "Pt, by 0.15 Å", "adatom's_Bader_charge_e": 0.72, "adatom's_Hirshfeld_moment_muB": 3.49, "cell's_moment_muB": 4.73, "change_in_the_work_function_eV": -0.56, "atoms_around_the_adatom_A": "Fe 0.00 0.00 0.00; Pt 1.49 0.99 -1.54; Pt -1.49 0.99 -1.54; Pt 0.00 -1.40 -1.95; Pt 0.00 3.24 -1.37; Pt 2.79 -1.34 -2.02; Pt -2.79 -1.34 -2.02"}, "saddle on the terrace": {"energy_over_the_terrace_site_eV": 0.245, "nearest_neighbours_A": "1 Pt at 2.31, 1 Pt at 2.32", "distance_beyond_the_edge's_row_A": -3.41, "height_over_the_edge's_row_A": 1.87, "most_displaced_atom_of_the_slab": "Pt, by 0.20 Å", "adatom's_Bader_charge_e": 0.72, "adatom's_Hirshfeld_moment_muB": 3.5, "cell's_moment_muB": 4.58, "change_in_the_work_function_eV": -0.53, "adatom's_rough_share_of_the_motion_along_the_path": 0.89, "atoms_around_the_adatom_A": "Fe 0.00 0.00 0.00; Pt -0.78 1.57 -1.51; Pt 0.80 -0.99 -1.94; Pt 2.04 1.35 -1.37; Pt -2.02 -0.88 -1.78; Pt -0.67 -3.20 -2.30; Pt 0.73 3.73 -1.25; Pt -0.67 0.34 -3.98; Pt -3.49 1.42 -1.51; Pt 3.52 -0.90 -1.90"}, "site at the brink": {"energy_over_the_terrace_site_eV": 0.053, "nearest_neighbours_A": "2 Pt at 2.37, 1 Pt at 2.40", "distance_beyond_the_edge's_row_A": -1.47, "height_over_the_edge's_row_A": 1.84, "most_displaced_atom_of_the_slab": "Pt, by 0.11 Å", "adatom's_Bader_charge_e": 0.69, "adatom's_Hirshfeld_moment_muB": 3.49, "cell's_moment_muB": 4.47, "change_in_the_work_function_eV": -0.55, "atoms_around_the_adatom_A": "Fe 0.00 0.00 0.00; Pt -1.48 -0.54 -1.78; Pt 1.48 -0.54 -1.78; Pt 0.00 1.86 -1.51; Pt 0.00 -2.80 -2.21; Pt -2.80 1.80 -1.55; Pt 2.80 1.80 -1.54; Pt 0.00 0.85 -3.96"}, "saddle of the descent by a hop": {"energy_over_the_terrace_site_eV": 0.612, "nearest_neighbours_A": "2 Pt at 2.30", "distance_beyond_the_edge's_row_A": 0.92, "height_over_the_edge's_row_A": 1.52, "most_displaced_atom_of_the_slab": "Pt, by 0.20 Å", "adatom's_Bader_charge_e": 0.63, "adatom's_Hirshfeld_moment_muB": 3.61, "cell's_moment_muB": 4.36, "change_in_the_work_function_eV": -0.52, "adatom's_rough_share_of_the_motion_along_the_path": 0.95, "atoms_around_the_adatom_A": "Fe 0.00 0.00 0.00; Pt -1.56 -0.59 -1.58; Pt 1.56 -0.59 -1.58; Pt 0.00 -2.82 -1.93; Pt 0.00 0.87 -3.32; Pt -2.79 -2.92 -1.93; Pt 2.79 -2.92 -1.93; Pt -2.78 0.92 -3.41; Pt 2.78 0.92 -3.41"}, "saddle of the descent by exchange": {"energy_over_the_terrace_site_eV": 0.497, "nearest_neighbours_A": "1 Pt at 2.29, 1 Pt at 2.39, 1 Pt at 2.40", "distance_beyond_the_edge's_row_A": -0.75, "height_over_the_edge's_row_A": 1.24, "most_displaced_atom_of_the_slab": "Pt, by 1.17 Å, with its neighbours 1 Fe at 2.29, 2 Pt at 2.57 Å", "adatom's_Bader_charge_e": 0.73, "adatom's_Hirshfeld_moment_muB": 3.4, "cell's_moment_muB": 4.3, "change_in_the_work_function_eV": -0.26, "adatom's_rough_share_of_the_motion_along_the_path": 0.46, "atoms_around_the_adatom_A": "Fe 0.00 0.00 0.00; Pt 0.01 2.11 -0.89; Pt -1.44 -1.32 -1.38; Pt 1.45 -1.32 -1.38; Pt -2.71 1.02 -1.02; Pt 2.72 1.02 -1.03; Pt 0.00 0.09 -3.32; Pt 0.00 -3.60 -1.76; Pt -1.45 2.49 -2.98; Pt 1.46 2.49 -2.98"}, "site at the step's foot": {"energy_over_the_terrace_site_eV": -0.784, "nearest_neighbours_A": "1 Pt at 2.43, 1 Pt at 2.55, 1 Pt at 2.56, 2 Pt at 2.60", "distance_beyond_the_edge's_row_A": 2.37, "height_over_the_edge's_row_A": -0.12, "most_displaced_atom_of_the_slab": "Pt, by 0.24 Å", "adatom's_Bader_charge_e": 0.76, "adatom's_Hirshfeld_moment_muB": 3.43, "cell's_moment_muB": 4.51, "change_in_the_work_function_eV": -0.16, "atoms_around_the_adatom_A": "Fe 0.00 0.00 0.00; Pt 0.00 -0.87 -2.26; Pt -1.38 1.48 -1.55; Pt 1.38 1.49 -1.55; Pt 1.38 -2.19 -0.26; Pt -1.38 -2.19 -0.26; Pt 2.80 -0.78 -2.07; Pt -2.80 -0.78 -2.07; Pt 0.00 3.81 -1.31"}, "saddle along the step's foot": {"energy_over_the_terrace_site_eV": -0.405, "nearest_neighbours_A": "2 Pt at 2.37, 2 Pt at 2.55", "distance_beyond_the_edge's_row_A": 2.27, "height_over_the_edge's_row_A": -0.14, "most_displaced_atom_of_the_slab": "Pt, by 0.16 Å", "adatom's_Bader_charge_e": 0.76, "adatom's_Hirshfeld_moment_muB": 3.5, "cell's_moment_muB": 4.48, "change_in_the_work_function_eV": -0.22, "adatom's_rough_share_of_the_motion_along_the_path": 0.83, "atoms_around_the_adatom_A": "Fe 0.00 0.00 0.00; Pt 0.00 1.68 -1.67; Pt 0.00 -2.37 -0.14; Pt -1.40 -0.74 -2.00; Pt 1.40 -0.73 -2.00; Pt -2.78 -2.27 -0.23; Pt 2.79 -2.27 -0.23; Pt -2.78 1.60 -1.67; Pt 2.78 1.60 -1.67; Pt 0.00 -3.19 -2.66"}}, "clean_surface": {"work_function_eV": {"PBEsol": 5.6, "r²SCAN+rVV10": 5.59, "RPBE": 5.34}, "largest_Hirshfeld_moment_of_an_atom_muB": {"PBEsol": 0.0, "r²SCAN+rVV10": 0.35, "RPBE": 0.0}}, "free_atom": {"moment_muB": {"PBEsol": 4.0, "r²SCAN+rVV10": 4.0, "RPBE": 4.0}}, "notes_on_the_results": {"doubts": ["For the clean slab, the program warned in RPBE that it couldn't rule out a lower magnetic state.", "The clean slab is magnetic in r²SCAN+rVV10 (up to 0.35 μB on an atom), but not in PBEsol and RPBE. That magnetism may be an error of the functional, which its values then carry."]}, "run_times": ["r²SCAN+rVV10 relaxation of a bulk metal in the DFT code (1 atoms): 10 s on 8 vCPUs (AMD EPYC).", "r²SCAN+rVV10 relaxation of a clean slab (96 atoms): 3,255 s on 16 vCPUs (AMD EPYC).", "PBEsol relaxation of a bulk metal in the DFT code (1 atoms): 7 s on 8 vCPUs (AMD EPYC).", "PBEsol relaxation of a clean slab, 2 runs (96 atoms): 137 to 415 s each on 16 vCPUs (AMD EPYC).", "search for sites and paths on the learned potential PET-OMat-S v1.0.0 (97 atoms): 410 s on 8 vCPUs (Intel Xeon).", "PBEsol single points that steer the search in the DFT code, 8 runs (97 atoms): 17 to 22 s each on one H100.", "search for sites and paths on the learned potential PET-OMat-S v1.0.0, corrected to the DFT points so far, 3 runs (97 atoms): 183 to 320 s each on 8 vCPUs (AMD EPYC, Intel Xeon).", "PBEsol points that settle a minimum, and its search for lower states, in the DFT code, 4 runs (97 atoms): 33 to 43 s each on one H100.", "PBEsol points that settle a saddle, and its search for lower states, in the DFT code, 4 runs (97 atoms): 45 to 68 s each on one H100.", "PBEsol single point of a clean slab, with the search for lower states, in the DFT code (96 atoms): 382 s on 16 vCPUs (AMD EPYC).", "PBEsol states of a free atom in the DFT code (1 atoms): 20 s on 8 vCPUs (AMD EPYC).", "PBEsol single points for the adatom's vibrations in the DFT code, 6 runs (97 atoms): 37 to 59 s each on one H100.", "r²SCAN+rVV10 single point of a clean slab, with the search for lower states, in the DFT code (96 atoms): 2,962 s on 16 vCPUs (AMD EPYC).", "r²SCAN+rVV10 states of a free atom in the DFT code (1 atoms): 213 s on 8 vCPUs (AMD EPYC).", "r²SCAN+rVV10 points that settle a minimum, and its search for lower states, in the DFT code, 3 runs (97 atoms): 79 to 109 s each on one H100.", "r²SCAN+rVV10 points that settle a saddle, and its search for lower states, in the DFT code, 4 runs (97 atoms): 101 to 111 s each on one H100.", "RPBE relaxation of a bulk metal in the DFT code (1 atoms): 8 s on 8 vCPUs (AMD EPYC).", "RPBE relaxation of a clean slab, 2 runs (96 atoms): 187 to 917 s each on 16 vCPUs (AMD EPYC).", "RPBE single point of a clean slab, with the search for lower states, in the DFT code (96 atoms): 1,098 s on 16 vCPUs (AMD EPYC).", "RPBE states of a free atom in the DFT code (1 atoms): 76 s on 8 vCPUs (AMD EPYC).", "RPBE points that settle a minimum, and its search for lower states, in the DFT code, 3 runs (97 atoms): 37 to 52 s each on one H100.", "RPBE points that settle a saddle, and its search for lower states, in the DFT code, 4 runs (97 atoms): 44 to 65 s each on one H100."]}